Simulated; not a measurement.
{"formula": "LaCoCu", "space_group": "P2_1/c", "property": "magnetic ground state among collinear orders", "method": {"name": "r²SCAN", "program": "dft", "known_error": "On metals of V to Ni other than oxides and halides in our tests, it told rightly whether a magnet has a net moment or is an antiferromagnet in 82 of 96, made strong magnets' net moments 14% too large on average, and gave moments to 13 of 22 that have no magnetic order. Its competing phases and elements may have used any of our builds. Put on one zero, their energies agreed within 0.13 meV per atom in nine of ten, but about one magnetic run in fifty ended in another state."}, "notes": ["The moments are spins alone, and a site's is that within a sphere whose radius is about 0.4 of its atom's shortest bond.", "r²SCAN puts the magnetic metals Cr, Fe and Co too low in energy beside many of their compounds, so one that has been made can seem unstable, most of all where that element is among its competing phases.", "Plain r²SCAN's moments in the antiferromagnetic metals that we tested were about right where the measured ones are large, but 1 to 2 μB too high where those are about 2 μB or less. Plain r²SCAN also gives moments, small or large, to many metals that have no magnetic order."], "caution": "Some of these results are doubtful; see the notes after them.", "structure": {"cell": {"a": 5.927, "b": 5.499, "c": 7.59, "beta": 112.37}, "sites": [["La", "4e", 0.2061, 0.1156, 0.3805], ["Co", "4e", 0.1796, 0.602, 0.5333], ["Cu", "4e", 0.4005, 0.6015, 0.3086]], "relaxed_in": "r²SCAN", "starting_structure": "a calculated one from the Alexandria database"}, "values": {"magnetic_order": "antiferromagnetic", "kind_of_order_is_decided_in_this_method": true, "net_moment_μB_per_formula_unit": 0.0, "site_moments_μB": {"Co": [1.45, -1.45]}, "list_of_orders": [{"order": "the ground state's order (spins opposed in none of the Co–Co pairs at 2.28 Å, all at 4.11 Å, none at 4.19 Å and none at 6.70 Å)", "energy_meV_per_magnetic_atom": -19.5}, {"order": "spins opposed in none of the Co–Co pairs at 2.28 Å, half at 4.11 Å, none at 4.19 Å and all at 6.70 Å", "energy_meV_per_magnetic_atom": -12.5}, {"order": "spins opposed in none of the Co–Co pairs at 2.28 Å, half at 4.11 Å, none at 4.19 Å and none at 6.70 Å", "energy_meV_per_magnetic_atom": -10.5}, {"order": "spins opposed in none of the Co–Co pairs at 2.28 Å, all at 4.11 Å, all at 4.19 Å and all at 6.70 Å", "energy_meV_per_magnetic_atom": -9.9}, {"order": "parallel spins", "energy_meV_per_magnetic_atom": 0}, {"order": "spins opposed in all of the Co–Co pairs at 2.28 Å, all at 4.11 Å, all at 4.19 Å and all at 6.70 Å (0.9 μB on Co)", "energy_meV_per_magnetic_atom": 166}]}, "ground_state": {"method": "r²SCAN", "program": "dft", "energy_above_hull_meV_per_atom": 146}, "notes_on_the_results": {"notes": ["By their coarse meshes of k-points, the list's energies can be several meV off.", "Spins are parallel out to 2.29 Å, and opposed in all of the Co–Co pairs at 4.13 Å and in none at 4.17 Å. The spins form alternating (001) layers, 3.5 Å apart.", "This is the lowest state found from 15 collinear starts. The list's distances and energies, per Co, are from rougher runs with fewer k-points, on the structure relaxed from parallel spins. With the two compared states relaxed and with the full k-points, this state lies 21 meV per Co below parallel spins. The list leaves out further states, from +1.4 up."]}}